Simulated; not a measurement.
{"formula": "HfZrS6", "space_group": "Pm", "property": "orbital make-up of the electronic states", "method": {"name": "r²SCAN+rVV10, with Löwdin's projections of the states", "program": "our DFT code", "known_error": "In our tests on 61 crystals, our DFT code and VASP agreed within 0.05 eV on a centre and 1 point on a share nine times in ten, but another choice of orbitals often changes a share by 10 to 60% of itself, and typically moves a centre by 0.1 eV, or by 0.3 for an early metal's d and 0.7 for a metal's p."}, "notes": ["Our DFT code projects the states on free atoms' orbitals, made orthogonal by Löwdin's method, and our own script averages over energy, so counts and shares are approximate.", "A shell's centre is the mean energy of the middle 80% of its filled states, over all its element's atoms, and its marks are the means around their 10% and 90% points. Its count includes its share of the bonds, so a formally empty shell has one too.", "Energies are from the valence-band top, and states are counted down to −17 eV. A shell may have gaps between its marks, so its centre is a mean and needn't be a level. Weight in a distant band can pull a mark far out, and the centre too.", "The shares of the highest filled and the lowest empty state are means over any states that are degenerate with them. Those within 0.3 eV can differ, since a flatter band nearby can outweigh that state.", "The rest of the states lies in shells that aren't named, such as most elements' outer s, or in no orbital, as between the atoms. Most metals' empty p shells aren't projected on, so their neighbours' counts and shares take in part of that weight.", "These states are calculated without spin–orbit coupling, which would split Hf 5d.", "The remaining notes are on the crystal's structure and ground state.", "The gap in r²SCAN+rVV10 is typically 20 to 30% too narrow, by our tests."], "structure": {"cell": {"a": 5.125, "b": 3.616, "c": 9.001, "beta": 97.41}, "sites": [["Hf", "1a", 0, 0, 0], ["Zr", "1b", 0.4303, 0.5, 0.6905], ["S", "1a", 0.1865, 0, 0.516], ["S", "1a", 0.478, 0, 0.9007], ["S", "1a", 0.5898, 0, 0.5132], ["S", "1b", 0.2441, 0.5, 0.1722], ["S", "1b", 0.839, 0.5, 0.175], ["S", "1b", 0.9532, 0.5, 0.7931]], "relaxed_in": "r²SCAN+rVV10", "starting_structure": "a calculated one from the Materials Project"}, "values": {"filled_shells": {"Hf 5d": {"electrons_per_atom": 2.7, "centre_eV": null, "lower_mark_eV": null, "upper_mark_eV": -0.7}, "Zr 4d": {"electrons_per_atom": 2.7, "centre_eV": null, "lower_mark_eV": null, "upper_mark_eV": -0.7}, "S 3p": {"electrons_per_atom": 4.4, "centre_eV": -2.83, "lower_mark_eV": -5.6, "upper_mark_eV": -0.7}}, "shares_within_0.3_eV_of_the_valence_band_top_percent": {"S 3p": 84, "Hf 5d": 8, "Zr 4d": 6, "the rest": 2}, "shares_within_0.3_eV_of_the_conduction_band_bottom_percent": {"Zr 4d": 51, "Hf 5d": 21, "S 3p": 14, "the rest": 13}, "shares_of_the_highest_filled_state_percent": {"S 3p": 86, "Hf 5d": 7, "Zr 4d": 6, "the rest": 1}, "shares_of_the_lowest_empty_state_percent": {"Zr 4d": 48, "Hf 5d": 27, "S 3p": 12, "the rest": 13}}, "ground_state": {"method": "r²SCAN+rVV10", "program": "our DFT code", "energy_above_hull_meV_per_atom": 0, "magnetic_order": "none"}, "notes_on_the_results": {"notes": ["Part of Hf 5d lies far down, among the s bands, which pull its lower mark down to −11.9 eV, and can pull its centre too, which comes out at −3.60 eV, so neither is given as a value.", "Part of Zr 4d lies far down, among the s bands, which pull its lower mark down to −10.3 eV, and can pull its centre too, which comes out at −3.14 eV, so neither is given as a value."]}, "run_times": {"this_property": ["Our DFT code, r²SCAN+rVV10 single point with density of states (8 atoms, 105 k-points, 1,155-point k-mesh for the density of states): 24 s on 16 vCPUs (AMD EPYC)."]}}